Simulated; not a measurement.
{"formula": "TaRhGe", "space_group": "F-43m", "property": "phonon spectrum", "method": {"name": "harmonic phonons by finite displacements in r²SCAN", "program": "The DFT code for the forces and phonopy 4.13 for the interpolation, with our own scripts for the force constants and sums", "known_error": "In our tests of r²SCAN on insulators without moments, the highest optical frequency at Γ, without any longitudinal shift, was typically 1.3% from the measured one (91 crystals) and the entropy at 298 K 1.2% (62), with nine in ten within about 6 and 4%, but one soft polar mode was 30% too low."}, "notes": ["The force constants are from frozen waves at 8 distinct wavevectors, on a superlattice that is at least 16 Å across.", "The LO–TO splitting is from Born charges and ε∞ found by perturbation theory with r²SCAN.", "The optical frequencies at Γ are without the shift of the longitudinal modes.", "The sums over the modes are given whether or not the crystal survives to each temperature, and leave out anharmonicity and thermal expansion.", "An instability between the calculated wavevectors could be missed, as could a weak one to a uniform strain.", "The Debye temperature is that of a Debye spectrum with the same mean frequency, and can lie far from the usual one, which rests on the sound waves.", "The dispersion's lines are in the reciprocal axes of the conventional cell, and run from Γ up to the wave that doubles the primitive cell. A point with * is interpolated, which is least sure for the lowest branches, and can make a real mode imaginary. At ζ = 0 the longitudinal modes have their shift for that direction.", "The values leave out spin–orbit coupling.", "The remaining notes are on the crystal's structure and ground state.", "In an intermetallic compound, boride, carbide or silicide of a transition metal, the gap in r²SCAN can be too wide as well as too narrow."], "values": {"has_imaginary_modes": false, "highest_frequency_cm-1": 281, "optical_frequencies_at_gamma_cm-1": [182, 182, 182, 240, 240, 240], "highest_longitudinal_frequency_at_gamma_cm-1": 281, "frequencies_at_zone_boundary_cm-1": {"L": [99, 99, 172, 172, 176, 199, 237, 237, 238], "X": [132, 138, 138, 153, 153, 225, 236, 236, 244]}, "dispersion_cm-1": {"(ζ, 0, 0)": {"ζ = 0": [0, 0, 0, 182, 182, 185, 240, 240, 281], "ζ = 1/4*": [41, 41, 68, 181, 184, 184, 237, 237, 280], "ζ = 1/2": [80, 80, 122, 177, 184, 184, 234, 234, 276], "ζ = 3/4*": [114, 114, 135, 172, 172, 198, 235, 235, 262], "ζ = 1": [132, 138, 138, 153, 153, 225, 236, 236, 244]}, "(ζ, ζ, 0)": {"ζ = 0": [0, 0, 0, 182, 182, 185, 240, 240, 281], "ζ = 1/4*": [44, 58, 100, 180, 181, 189, 236, 240, 272], "ζ = 1/2": [89, 110, 152, 170, 184, 194, 230, 239, 253], "ζ = 3/4*": [127, 132, 146, 156, 168, 213, 229, 237, 246], "ζ = 1": [132, 138, 138, 153, 153, 225, 236, 236, 244]}, "(ζ, ζ, ζ)": {"ζ = 0": [0, 0, 0, 182, 182, 185, 240, 240, 281], "ζ = 1/8*": [30, 30, 65, 182, 182, 186, 239, 239, 277], "ζ = 1/4": [60, 60, 122, 181, 181, 188, 238, 238, 266], "ζ = 3/8*": [87, 87, 164, 176, 176, 191, 238, 238, 250], "ζ = 1/2": [99, 99, 172, 172, 176, 199, 237, 237, 238]}}, "density_of_states": {"bin_width_cm-1": 20, "percent_of_modes": [0, 0, 1, 2, 5, 8, 8, 9, 15, 14, 3, 21, 9, 3, 0]}, "mean_frequency_cm-1": 179, "mean_frequency_by_element_cm-1": {"Ta": 148, "Rh": 200, "Ge": 190}, "debye_temperature_of_the_mean_frequency_K": 344, "widest_gap_cm-1": 0, "zero_point_energy_meV_per_atom": 33.4, "vibrational_free_energy_meV_per_atom": {"50 K": 33, "100 K": 30, "200 K": 14, "298 K": -13, "600 K": -139, "1000 K": -365}, "vibrational_entropy_J_per_K_mol_atoms": {"50 K": 2.1, "100 K": 9.0, "200 K": 21.9, "298 K": 30.9, "600 K": 47.7, "1000 K": 60.3}, "isochoric_heat_capacity_J_per_K_mol_atoms": {"50 K": 5.4, "100 K": 14.8, "200 K": 21.6, "298 K": 23.3, "600 K": 24.5, "1000 K": 24.8}, "isochoric_specific_heat_at_298_K_J_per_g_K": 0.196, "mean_on_site_force_constant_N_per_m": {"Ta": 257, "Rh": 263, "Ge": 164}, "rms_displacement_along_one_axis_at_298_K_Å": {"Ta": 0.056, "Rh": 0.058, "Ge": 0.065}, "rms_displacement_along_one_axis_at_0_K_Å": {"Ta": 0.027, "Rh": 0.031, "Ge": 0.037}}, "structure": {"cell": {"a": 5.935}, "sites": [["Ta", "4a", 0, 0, 0], ["Rh", "4c", 0.25, 0.25, 0.25], ["Ge", "4b", 0.5, 0.5, 0.5]], "relaxed_in": "r²SCAN", "starting_structure": "a calculated one from the Alexandria database"}, "ground_state": {"method": "r²SCAN", "program": "dft", "energy_above_hull_meV_per_atom": 0, "magnetic_order": "none"}, "notes_on_the_results": {"notes": ["The zone's boundary is listed only where a wave doubles the cell. The softest mode there has 58% of its kinetic energy on Ta, 31% on Rh and 11% on Ge, and moves the atoms mostly across the wavevector.", "The spectrum has no gap wider than 6 cm⁻¹."]}, "run_times": {"this_property": ["r²SCAN single point, 8 runs: from 3 s (3 atoms, 8×8×8 k-mesh) to 13 s (6 atoms, 256 k-points) on 4 vCPUs (AMD EPYC), summing to 77 s.", "r²SCAN single point, 16 runs (12 atoms, 128 k-points): 9 to 21 s each on 16 vCPUs, summing to 3.3 min.", "r²SCAN DFPT permittivity and Born charges with their ground state (3 atoms, 7×7×7 k-mesh, further k-points of its own for the field's response): 10 s on 4 vCPUs (AMD EPYC).", "phonopy, phonon spectrum and thermal properties from given force constants (3 atoms): 2 s on 4 vCPUs (AMD EPYC).", "phonopy, phonon density of states from given force constants (3 atoms): 2 s on 4 vCPUs (AMD EPYC).", "phonopy, phonon dispersion from given force constants (3 atoms): 2 s on 4 vCPUs (AMD EPYC).", "Together these used 58 vCPU-minutes."]}}